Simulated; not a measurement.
{"formula": "KScGe2O6", "space_group": "C2/c", "property": "Bader charges", "method": {"name": "r²SCAN, with Bader's analysis of the density", "program": "our DFT code", "known_error": "In our tests on over 100 crystals, our DFT code's and VASP's mean charges of an element differed by 0.01 e in the median, and by about 0.3 e at most, in perchlorates, where our DFT code's match a calculation with all the electrons."}, "notes": ["A Bader charge is not an oxidation state: in a salt it's usually smaller, and in an alloy it also counts how the atoms share the space.", "Our own script averages the atoms' charges, and gives any maximum of the density on a bond between two like atoms of a non-metal or metalloid to those atoms.", "The remaining notes are on the crystal's structure and ground state.", "The gap in r²SCAN is typically 20 to 30% too narrow, by our tests."], "values": {"mean_charges_e": {"K": 0.85, "Sc": 2.15, "Ge": 2.49, "O": -1.33}, "mean_basin_volumes_Å3": {"K": 17.0, "Sc": 8.5, "Ge": 7.8, "O": 15.1}}, "structure": {"cell": {"a": 10.275, "b": 9.45, "c": 5.618, "beta": 104.86}, "sites": [["K", "4e", 0, 0.1889, 0.25], ["Sc", "4e", 0, 0.6013, 0.25], ["Ge", "8f", 0.2163, 0.09, 0.7959], ["O", "8f", 0.1087, 0.4309, 0.1236], ["O", "8f", 0.1464, 0.2559, 0.728], ["O", "8f", 0.1492, 0.0128, 0.0259]], "relaxed_in": "r²SCAN", "starting_structure": "a calculated one from the Open Quantum Materials Database"}, "ground_state": {"method": "r²SCAN", "program": "our DFT code", "energy_above_hull_meV_per_atom": 0, "magnetic_order": "none"}, "run_times": {"this_property": ["Our DFT code, r²SCAN single point with Bader charges (20 atoms, 144 k-points): 14 s on 16 vCPUs (Intel Xeon)."]}}